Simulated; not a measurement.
{"formula": "NiNTe", "space_group": "P2_1/c", "property": "orbital make-up of the electronic states", "method": {"name": "r²SCAN+rVV10, with Löwdin's projections of the states", "program": "our DFT code", "known_error": "In our tests on 61 crystals, our DFT code and VASP agreed within 0.05 eV on a centre and 1 point on a share nine times in ten, but another choice of orbitals often changes a share by 10 to 60% of itself, and typically moves a centre by 0.1 eV, or by 0.3 for an early metal's d and 0.7 for a metal's p."}, "notes": ["Our DFT code projects the states on free atoms' orbitals, made orthogonal by Löwdin's method, and our own script averages over energy, so counts and shares are approximate.", "A shell's centre is the mean energy of the middle 80% of its filled states, over all its element's atoms, and its marks are the means around their 10% and 90% points. Its count includes its share of the bonds, so a formally empty shell has one too.", "What a shell has below the lowest energy that is counted, as in the 2s bands of N, O and F, is left out, so its count can be short.", "Energies are from the Fermi level, and states are counted down to −12 eV, or −17 for Te 5s. A shell may have gaps between its marks, so its centre is a mean and needn't be a level. Weight in a distant band can pull a mark far out, and the centre too.", "Densities of states are of both spins, and are converged to about 5%, except beside narrow peaks and in dips. Those at the Fermi level are averaged over about 0.1 eV, so beside a steep edge they take in its tail.", "The rest of the states lies in shells that aren't named, such as most elements' outer s, or in no orbital, as between the atoms. Most metals' empty p shells aren't projected on, so their neighbours' counts and shares take in part of that weight.", "These states are calculated without spin–orbit coupling, which would split Te 5p."], "caution": "The crystal's structure or ground state is in some doubt; see the notes after the results.", "structure": {"cell": {"a": 8.329, "b": 6.236, "c": 5.189, "beta": 103.16}, "sites": [["Ni", "4e", 0.0025, 0.2059, 0.0001], ["N", "4e", 0.4977, 0.0723, 0.0591], ["Te", "4e", 0.168, 0.5022, 0.8724]], "relaxed_in": "r²SCAN+rVV10", "starting_structure": "a calculated one from the Alexandria database"}, "values": {"filled_shells": {"Ni 3d": {"electrons_per_atom": 8.9, "centre_eV": -2.05, "lower_mark_eV": -3.9, "upper_mark_eV": -0.8}, "N 2p": {"electrons_per_atom": 3.1, "centre_eV": -7.47, "lower_mark_eV": -9.2, "upper_mark_eV": -6.2}, "Te 5s": {"electrons_per_atom": 1.8, "centre_eV": -11.95, "lower_mark_eV": -12.9, "upper_mark_eV": -7.9}, "Te 5p": {"electrons_per_atom": 4.2, "centre_eV": -3.61, "lower_mark_eV": -5.5, "upper_mark_eV": -0.8}}, "states_at_the_fermi_level_per_eV_per_atom": 0.46, "mean_states_per_eV_per_atom_in_ranges_from_the_fermi_level": {"−1.5 to 0 eV": 0.77, "−0.3 to 0 eV": 0.53, "0 to 0.3 eV": 0.39, "0 to 1.5 eV": 0.44}, "shares_at_the_fermi_level_percent": {"Ni 3d": 54, "Te 5p": 40, "N 2p": 1, "the rest": 5}, "states_at_the_fermi_level_per_eV_per_atom_of_its_element": {"Ni 3d": 0.73, "N 2p": 0.016, "Te 5s": 0.004, "Te 5p": 0.55}}, "ground_state": {"method": "r²SCAN+rVV10", "program": "our DFT code", "energy_above_hull_meV_per_atom": 102, "magnetic_order": "none"}, "notes_on_the_results": {"notes": ["Within 1.5 eV of the Fermi level the density of states, per eV and atom and averaged over about 0.1 eV, is highest (2.01) at the lower end of that range. Within 1.5 eV of the Fermi level it is lowest (0.006) at the upper end of that range.", "The remaining notes are on the crystal's structure and ground state.", "Started from a learned potential's guess instead, DFT relaxes the crystal into another form, with space group C2/m and 22.02 Å³ per atom, which is 24 meV per atom lower, and which the energy above the hull doesn't count."]}, "run_times": {"this_property": ["Our DFT code, r²SCAN+rVV10 single point with density of states (12 atoms, 210 k-points, 1,144-point k-mesh for the density of states): 44 s on 16 vCPUs (AMD EPYC)."]}}